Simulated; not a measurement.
{"formula": "Hf3Pd12Zn", "space_group": "P4/mmm", "property": "optical response and colour of a metal", "method": {"name": "r²SCAN", "program": "dft", "known_error": "In our tests on 21 metals, its reflectance near 633 nm missed the measured one by 4 percentage points in the median, but by 19 to 28 in copper, TiN and AuAl₂, and in an earlier test by 38 in VN."}, "notes": ["The spectrum is that of independent particles, without local fields or spin–orbit coupling. The free electrons' damping isn't calculated, but taken as 0.1 eV. The transitions between bands are smeared by 0.1 eV, and their lifetimes, which would smooth peaks and dips, are left out.", "A reflectance is a flat surface's at normal incidence, and the colour is that of its mirror reflection in daylight. They and ε are means over polarisations. The film is free-standing and has that mean ε, and the sunlight is AM1.5G. The sphere is far smaller than the wavelength, and a value for a range is a mean over photon energy.", "The lowest plasmon is taken as the first energy at which ε₁ rises through zero with an ε₂ under 2, or under 5 if that zero is sharp. The strongest peak of energy loss can lie far higher. Over 8 eV ε₁ often grazes zero, so the plasmon can be many eV wide, and another zero could have counted. Its energy hasn't been tested against measurement."], "values": {"unscreened_plasma_energy_of_free_electrons_eV": 3.36, "least_unscreened_plasma_energy_over_polarisations_eV": 2.33, "polarisation_of_plasmon_and_onset": "across c", "lowest_plasmon_eV": 9.54, "interband_onset_eV": null, "reflectance_percent": {"450 nm": 62, "550 nm": 61, "633 nm": 57, "650 nm": 55}, "permittivity_at_633_nm": {"ε1": 27, "ε2": 31}, "interband_ε2": {"0.5 eV": 27, "0.75 eV": 20, "1 eV": 11, "1.25 eV": 12, "1.5 eV": 15, "2 eV": 33, "3 eV": 20, "5 eV": 7.5}, "colour_CIELAB": {"L*": 82, "a*": -2, "b*": -1, "C*": 3}, "sunlight_absorbed_by_an_opaque_piece_percent": 46, "daylight_through_a_10_nm_film_percent": 10, "width_of_hyperbolic_range_eV": 0.0, "absorption_of_a_small_sphere_in_water_um2_per_um3": {"400 to 700 nm": 8.0, "700 to 1350 nm": 3.0}, "mean_interband_ε2_from_800_to_2500_nm": 16}, "structure": {"cell": {"a": 3.968, "c": 15.75}, "sites": [["Hf", "1a", 0, 0, 0], ["Hf", "2g", 0, 0, 0.2579], ["Pd", "1c", 0.5, 0.5, 0], ["Pd", "1d", 0.5, 0.5, 0.5], ["Pd", "2h", 0.5, 0.5, 0.2513], ["Pd", "4i", 0, 0.5, 0.1257], ["Pd", "4i", 0, 0.5, 0.3775], ["Zn", "1b", 0, 0, 0.5]], "relaxed_in": "r²SCAN", "starting_structure": "a guess, made by putting other elements into another crystal's structure, and relaxing or resizing it with learned potentials"}, "ground_state": {"method": "r²SCAN", "program": "dft", "energy_above_hull_meV_per_atom": 0, "magnetic_order": "none"}, "notes_on_the_results": {"notes": ["The free electrons' plasma energy is 3.36 eV (3.8 across c and 2.3 along c). The plasmon is given for light polarised across c, where the crystal conducts best. That polarisation's ε₁ first rises through zero at 0.75 eV, but with an ε₂ of 16 that is too damped to count as a plasmon. The lowest zero that is sharp, or has little loss, is the plasmon at 9.54 eV.", "Up to 8 eV, the mean ε₂ of the transitions between bands has a local peak of 40 at 2.2 eV. For light polarised across c, the ε₂ of the transitions between bands is already over 1 at 0.3 eV, the lowest energy that is looked at, so no onset is given. A clear window, in which it stays under 1 just above the plasmon, is looked for only where the plasmon lies under 5 eV.", "Between 0.5 and 5 eV, a small sphere of it in water absorbs with its most prominent peak at 0.91 eV, where its cross-section for each volume is 5.3 μm² per μm³ and ε is 0.35 + 14i for the polarisation that absorbs most. By 5 eV that cross-section has risen further, to 71. The sphere's plasmon needs ε₁ near −3.5 and a small ε₂.", "From 0.33 eV to 0.64 eV, ε₁ is negative for one polarisation and positive for another, and that is the widest of several such stretches. But to count as hyperbolic it has to be larger in size than ε₂ in both, and no such range is 0.05 eV wide. Within that stretch it comes nearest at 0.48 eV, where ε is −38 + 28i across c and 26 + 53i along c."]}, "run_times": {"this_property": ["r²SCAN single point with independent-particle optics (16 atoms, 256 k-points, 128-point k-mesh for the optics, 304 bands, k·p interpolation between the k-points): 8.6 min on 4 vCPUs (Intel Xeon)."]}}